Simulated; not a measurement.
{"series": "Capture at the levels of Al_Ge–N_Ge in germanium", "what_changes": "the charge", "about": "These values are gathered from the members' own records, and the series may have further members that aren't given here. A pair of members is compared in the methods that have both. The methods disagree on it if two put it in opposite orders, each by more than any stated margin, and it's otherwise too close to tell if one is within that margin. Signs are counted likewise. A percentage is null where the mean size is within the margin. Agreement between methods doesn't show that they're right.", "quantities": [{"quantity": "the level above the valence band, in eV", "methods_and_checks": ["DFT, in supercells of 120 to 224 sites, with the screened hybrid HSE06, r²SCAN with 1/ε∞ of exact exchange (DD-r²SCAN), the middle-range hybrid HISS and plain r²SCAN. Each has its own band edges and its own curves, along the line between the two charges' minima. A small v is a vacancy. HSE06's levels passed their lab check, missing 55 measured ones, mostly in Si, Ge and GaN, by 0.13 eV on average (10% of the gap), while HISS's and r²SCAN's failed it. HSE06's differences within a host missed by 0.14 eV, nearly their own mean size, its only three in oxides were about 0.4 eV too shallow, and no gate oxide or silicon nitride was checked."], "members": [{"member": "(0/-1)", "note": "-1 is never the stable charge. Its own record has further notes.", "HSE06": 0.6, "DD-r²SCAN": 0.45, "HISS": 0.64, "r²SCAN": 0.35}, {"member": "(-1/-2)", "note": "-1 is never the stable charge. Its own record has further notes.", "HSE06": 0.52, "DD-r²SCAN": 0.5, "HISS": 0.74}]}, {"quantity": "the mean of the two charges' relaxation energies, in eV", "methods_and_checks": ["DFT, in supercells of 120 to 224 sites, with the screened hybrid HSE06, r²SCAN with 1/ε∞ of exact exchange (DD-r²SCAN), the middle-range hybrid HISS and plain r²SCAN. Each has its own band edges and its own curves, along the line between the two charges' minima. A small v is a vacancy. These missed their lab check: 20 in HSE06, mostly in GaN, were too large by 0.17 eV on average (53% of their mean), as an offset and not a factor, though changes within a host were good to 28%."], "members": [{"member": "(0/-1)", "note": "-1 is never the stable charge. Its own record has further notes. HSE06's, DD-r²SCAN's, HISS's and r²SCAN's rest on an extended curve."}, {"member": "(-1/-2)", "note": "-1 is never the stable charge. Its own record has further notes."}]}, {"quantity": "the classical barrier to capturing an electron, in eV, where the level is in the gap and the curves give one under 2.5", "methods_and_checks": ["DFT, in supercells of 120 to 224 sites, with the screened hybrid HSE06, r²SCAN with 1/ε∞ of exact exchange (DD-r²SCAN), the middle-range hybrid HISS and plain r²SCAN. Each has its own band edges and its own curves, along the line between the two charges' minima. A small v is a vacancy. These missed their lab check: half of 16 in HSE06 were 0.12 to 2.3 eV where the measured activation energy is under 0.09, so a high one doesn't show that the real capture is slow."], "members": [{"member": "(0/-1)", "note": "-1 is never the stable charge. Its own record has further notes. HSE06's, DD-r²SCAN's, HISS's and r²SCAN's rest on an extended curve.", "HSE06": 0.01, "DD-r²SCAN": 0.0, "HISS": 0.01, "r²SCAN": 0.02}, {"member": "(-1/-2)", "note": "-1 is never the stable charge. Its own record has further notes.", "HSE06": 0.0, "DD-r²SCAN": 0.0, "HISS": 0.0, "r²SCAN": 0.03}], "agreement": {"margin": 0.03, "all methods": {"on_each_member's_sign": {"agree": 0, "disagree": 0}, "on_each_pair's_order": {"agree": 0, "disagree": 0}}, "DD-r²SCAN against HSE06": {"on_each_member's_sign": {"agree": 0, "disagree": 0}, "on_each_pair's_order": {"agree": 0, "disagree": 0}, "mean_difference": -0.005, "mean_absolute_difference_as_percent_of_the_mean_size": null, "mean_absolute_difference_in_changes_between_members_as_percent_of_their_mean_size": null}, "HISS against HSE06": {"on_each_member's_sign": {"agree": 0, "disagree": 0}, "on_each_pair's_order": {"agree": 0, "disagree": 0}, "mean_difference": 0.0, "mean_absolute_difference_as_percent_of_the_mean_size": null, "mean_absolute_difference_in_changes_between_members_as_percent_of_their_mean_size": null}, "r²SCAN against HSE06": {"on_each_member's_sign": {"agree": 0, "disagree": 0}, "on_each_pair's_order": {"agree": 0, "disagree": 0}, "mean_difference": 0.02, "mean_absolute_difference_as_percent_of_the_mean_size": null, "mean_absolute_difference_in_changes_between_members_as_percent_of_their_mean_size": null}}}, {"quantity": "the classical barrier to capturing a hole, in eV, where the level is in the gap and the curves give one under 2.5", "methods_and_checks": ["DFT, in supercells of 120 to 224 sites, with the screened hybrid HSE06, r²SCAN with 1/ε∞ of exact exchange (DD-r²SCAN), the middle-range hybrid HISS and plain r²SCAN. Each has its own band edges and its own curves, along the line between the two charges' minima. A small v is a vacancy. These missed their lab check: half of 16 in HSE06 were 0.12 to 2.3 eV where the measured activation energy is under 0.09, so a high one doesn't show that the real capture is slow."], "members": [{"member": "(0/-1)", "note": "-1 is never the stable charge. Its own record has further notes.", "HSE06": 0.0, "DD-r²SCAN": 0.0, "HISS": 0.01, "r²SCAN": 0.01}, {"member": "(-1/-2)", "note": "-1 is never the stable charge. Its own record has further notes. HSE06's, DD-r²SCAN's, HISS's and r²SCAN's rest on an extended curve.", "HSE06": 0.01, "DD-r²SCAN": 0.02, "HISS": 0.09, "r²SCAN": 0.01}], "agreement": {"margin": 0.03, "all methods": {"on_each_member's_sign": {"agree": 0, "disagree": 0}, "on_each_pair's_order": {"agree": 0, "disagree": 0}}, "DD-r²SCAN against HSE06": {"on_each_member's_sign": {"agree": 0, "disagree": 0}, "on_each_pair's_order": {"agree": 0, "disagree": 0}, "mean_difference": 0.005, "mean_absolute_difference_as_percent_of_the_mean_size": null, "mean_absolute_difference_in_changes_between_members_as_percent_of_their_mean_size": null}, "HISS against HSE06": {"on_each_member's_sign": {"agree": 0, "disagree": 0}, "on_each_pair's_order": {"agree": 0, "disagree": 0}, "mean_difference": 0.045, "mean_absolute_difference_as_percent_of_the_mean_size": null, "mean_absolute_difference_in_changes_between_members_as_percent_of_their_mean_size": null}, "r²SCAN against HSE06": {"on_each_member's_sign": {"agree": 0, "disagree": 0}, "on_each_pair's_order": {"agree": 0, "disagree": 0}, "mean_difference": 0.005, "mean_absolute_difference_as_percent_of_the_mean_size": null, "mean_absolute_difference_in_changes_between_members_as_percent_of_their_mean_size": null}}}]}